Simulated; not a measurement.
{"formula": "CuAgAu4Zn2", "space_group": "R-3m", "property": "electric field gradients and quadrupole couplings", "method": {"name": "r²SCAN", "program": "dft", "known_error": "In our tests on 74 crystals, 83 quadrupole couplings of various elements lay typically 10% from the measured ones, and within 25% four times in five, though small ones can be far off."}, "notes": ["Spin–orbit coupling is left out, which can move the gradients at and beside Au. In our tests it moved some heavy elements' by next to nothing, and Bi's in Bi₂Se₃ by over half."], "caution": "Some of these results are doubtful; see the notes after them.", "structure": {"cell": {"a": 4.453, "c": 22.109}, "sites": [["Cu", "3a", 0, 0, 0], ["Ag", "3b", 0, 0, 0.5], ["Au", "6c", 0, 0, 0.1176], ["Au", "6c", 0, 0, 0.3696], ["Zn", "6c", 0, 0, 0.2473]], "relaxed_in": "r²SCAN", "starting_structure": "a calculated one from the Alexandria database"}, "values": {"sites": null}, "ground_state": {"method": "r²SCAN", "program": "dft", "energy_above_hull_meV_per_atom": 23, "magnetic_order": "none"}, "notes_on_the_results": {"notes": ["The gradients are for atoms at rest. Vzz is the tensor's principal value of largest size, in 10²¹ V/m², and η its asymmetry. C_Q is the size of eQVzz/h, for ¹⁹⁷Au, which has spin 3/2 and Q = +547 mb (Stone, IAEA, INDC(NDS)-0833, 2021). A site's number counts its element's sites in the structure's order. None is given as a value, since a gradient at Au didn't settle.", "The gradient at Au1 didn't settle, since its Vzz of about 0.00 changes by 0.21 on a coarser mesh of k-points.", "At Au2, Vzz = +1.74 along c (along its bonds to Ag and Zn) and η = 0, so ¹⁹⁷Au has C_Q = 23.0 MHz and its NQR line at 11.5 MHz. A coarser mesh of k-points changes it by 7%.", "By Löwdin's projections, Au2's d orbitals hold 9.79 electrons, and dxy + dx²−y² − (dxz + dyz)/2 − dz² is 0.00, with z along the axis of Vzz. These counts move charge from anions to cations, so they compare only between sites with like neighbours, and to about 0.03 electron. A positive imbalance makes Vzz more positive, but uneven p orbitals, which aren't counted, often outweigh it.", "Vzz at other sites: Cu −0.33, Ag +0.11, Zn +0.83. Vzz at Ag is unsure, since it changes much with the k-points.", "At another element's site that isn't called unsure, a coarser mesh of k-points may change the gradient by up to a quarter, or by 0.04 × 10²¹ V/m² where it is small."]}, "run_times": {"this_property": ["r²SCAN single point with electric field gradients (8 atoms, 2,916 k-points, 800 eV cutoff): 48 s on 16 vCPUs (AMD EPYC).", "r²SCAN single point with electric field gradients (8 atoms, 1,372 k-points, 800 eV cutoff): 81 s on 4 vCPUs (AMD EPYC).", "r²SCAN single point (8 atoms, 864 k-points): 32 s on 4 vCPUs (AMD EPYC).", "Together these used 20 vCPU-minutes."]}}